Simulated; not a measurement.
{"formula": "Ga2AsP", "space_group": "P-4m2", "property": "pair of antisites", "of": {"defect": "As and Ga on each other's sites", "charge": 0}, "method": {"name": "r²SCAN supercell, relaxed in a fixed cell", "program": "dft", "known_error": "It wasn't checked against measurement; in seven tests a larger cell changed it by up to 0.34 eV, and may change it by more where the two atoms aren't neighbours or leave their sites."}, "notes": ["Two nearby atoms of unlike elements, from among As and Ga, were exchanged in a supercell of 64 atoms that repeats every 11.1 Å, and all atoms were relaxed in the fixed cell.", "Only the neutral defect was calculated, though in a crystal with a gap a charged one may cost less.", "The remaining notes are on the crystal's structure and ground state.", "The gap in r²SCAN is typically 20 to 30% too narrow, by our tests."], "values": {"energy_to_exchange_two_nearby_atoms_eV": 2.9}, "structure": {"cell": {"a": 3.929, "c": 5.559}, "sites": [["Ga", "2g", 0, 0.5, 0.2585], ["As", "1a", 0, 0, 0], ["P", "1c", 0.5, 0.5, 0.5]], "relaxed_in": "r²SCAN", "starting_structure": "an ordered model of a disordered alloy, made by putting other elements into a structure from the Materials Project or the Crystallography Open Database and relaxing it with the learned potential PET-OMat"}, "ground_state": {"method": "r²SCAN", "program": "dft", "energy_above_hull_meV_per_atom": 8, "magnetic_order": "none"}, "notes_on_the_results": {"notes": ["The pair is As–Ga (2.43 Å), whose exchange takes 2.90 eV.", "The mean distance to the atoms that were nearest to each site goes from 2.43 to 2.39 Å with Ga on As's site (3 Ga and 1 As) and from 2.41 to 2.43 Å with As on Ga's site (1 Ga, 1 As and 2 P).", "The crystal's gap in r²SCAN is 1.55 eV, and the swap leaves no level deep in it, and no free electrons or holes. Its empty levels lie down to about 0.3 eV under the conduction band, and its filled levels lie up to about 0.1 eV above the valence band.", "A learned potential (PET-OMat) gave DFT its first guess, and found no other low minimum by pushing the atoms around this pair, leaving aside any in which it goes back."]}, "run_times": {"this_property": ["The learned potential PET-OMat, relaxations of a supercell with an antisite pair (64 atoms, 1 defect position): 21 s on 16 vCPUs (Intel Xeon).", "r²SCAN relaxation in a fixed cell, 2 runs (64 atoms, 4 k-points): 27 s (4 steps) and 29 s (5 steps) on 16 vCPUs (AMD EPYC).", "r²SCAN single point, 3 runs (64 atoms): from 23 s (4 k-points, spin-polarised) to 64 s (3×3×3 k-mesh) on 16 vCPUs (AMD EPYC), summing to 2.0 min.", "r²SCAN single point, 2 runs (4 atoms): 3 s (64 k-points) and 8 s (432 k-points) on 4 vCPUs.", "Together these used 54 vCPU-minutes.", "Its runs, timed or not, include those on the perfect crystal."]}}